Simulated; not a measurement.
{"series": "XPS shifts: perfect cells of amorphous In–Ga–Zn oxide (In:Ga:Zn = 1:1:4)", "what_changes": "the cell, or the atom", "about": "These values are gathered from the members' own records, and the series may have further members that aren't given here. A pair of members is compared in the methods that have both. The methods disagree on it if two put it in opposite orders, each by more than any stated margin, and it's otherwise too close to tell if one is within that margin. Signs are counted likewise. A percentage is null where the mean size is within the margin. Agreement between methods doesn't show that they're right.", "quantities": [{"quantity": "the binding energy of O 1s less In 3d's, less the same in crystalline In₂O₃, in eV", "methods_and_checks": ["Plane-wave PAW DFT in VASP 6.6.1, with the potentials In_d, Ga_d_GW, Zn, O and H, at 450 eV, in a periodic amorphous cell of about 72 metal atoms, made self-consistent at the one k-point (¼, ¼, ¼). Each run begins with a rough one in PBEsol, which in a charged cell gives a BRMIX warning, as it starts from neutral atoms. Every run is a single point at a structure that r²SCAN relaxed in our DFT code, in a cell that a learned potential had quenched. r²SCAN and LAK are meta-GGAs, and HSE06 is a screened hybrid. A shift is a core electron's binding energy, as XPS sees it, less its element's mean in the perfect cell. An initial-state shift has no hole, and is that of the depth of r²SCAN's 1s level, for the metals too. A shift with the hole comes from the cost in total energy of taking an electron from one atom's O 1s, In 3d, Ga 2p or Zn 2p shell and out of the cell, while the valence electrons relax, without spin, and the atoms and the other core electrons are held. That cost less the 1s level's depth is set against its mean over eight O, or two atoms of that metal, drawn at random from the perfect cell, and the difference is added to the initial-state shift. So a cell's drawn atoms of one element have the same mean shift in every method, and the methods' agreement on the metals is partly by construction. The crystals were relaxed in r²SCAN in VASP, and then run likewise. In, Ga and Zn count as bonded to O within 2.65, 2.35 and 2.5 Å, and to H within 2.45, 2.2 and 2.25, and H to O within 1.3. An initial-state shift can have the wrong sign beside a defect: in our first 450 or so defects, r²SCAN's hole added 0.4 to 1.0 eV at a hydroxyl, and took 0.3 to 1.0 eV from a metal with trapped electrons, 0.2 ± 0.1 from a hydride's metal and 0.1 ± 0.2 from an O beside a vacancy. Beside a charged defect that was alone, with no free carriers, the shifts would be roughly 0.2 eV higher for each positive charge and lower for each negative one, which can be 100% of them, and that isn't added. The few drawn atoms leave the zero of the shifts with a hole unsure by about 0.04 eV, or 8% of a shift of 0.5 eV. In five defects' cells, a cutoff of 600 eV or four k-points moved r²SCAN's shifts by at most 0.01 eV, or 2% of their mean size. Between gases, such shifts were within about 5% of those of PySCF with all electrons, though each metal had only two or three gases. No larger cell was tried, and no second code has repeated a film. Against hydroxyls' measured O 1s shifts in eight crystalline hydroxides and oxyhydroxides, r²SCAN's were 14% (0.16 eV) off on average, mostly too small, which passes our bar of 25%. LAK's and HSE06's were 12% off. In amorphous InGaZnO₄, ZnGa₂O₄ and ZnAl₂O₄, seven separations of O 1s from a metal's line, less the same in that metal's own oxide, were 92% (0.23 eV) off in r²SCAN, which misses that bar, though the sources themselves scatter by 0.1 to 0.3 eV. The shifts of metal–metal bonds in GaSe and InSe had the right sign and were 33% too small, but are too few for a test. No shift at a vacancy or a hydride was checked."], "members": [{"member": "cell 1", "r²SCAN": 0.14, "LAK": 0.13, "HSE06": 0.09}, {"member": "cell 2", "r²SCAN": 0.2, "LAK": 0.19, "HSE06": 0.15}, {"member": "cell 3", "r²SCAN": 0.19, "LAK": 0.16, "HSE06": 0.13}, {"member": "cell 4", "r²SCAN": 0.05, "LAK": 0.03, "HSE06": 0.01}, {"member": "cell 5", "r²SCAN": 0.17, "LAK": 0.16, "HSE06": 0.11}, {"member": "cell 6", "r²SCAN": 0.06, "LAK": 0.04, "HSE06": 0.05}], "agreement": {"margin": 0.05, "all methods": {"on_each_member's_sign": {"agree": 4, "disagree": 0, "too_close_to_tell": 2}, "on_each_pair's_order": {"agree": 8, "disagree": 0, "too_close_to_tell": 7}}, "LAK against r²SCAN": {"on_each_member's_sign": {"agree": 4, "disagree": 0, "too_close_to_tell": 2}, "on_each_pair's_order": {"agree": 9, "disagree": 0, "too_close_to_tell": 6}, "mean_difference": -0.0167, "mean_absolute_difference_as_percent_of_the_mean_size": 12.3, "mean_absolute_difference_in_changes_between_members_as_percent_of_their_mean_size": 12.0}, "HSE06 against r²SCAN": {"on_each_member's_sign": {"agree": 4, "disagree": 0, "too_close_to_tell": 2}, "on_each_pair's_order": {"agree": 8, "disagree": 0, "too_close_to_tell": 7}, "mean_difference": -0.045, "mean_absolute_difference_as_percent_of_the_mean_size": 33.3, "mean_absolute_difference_in_changes_between_members_as_percent_of_their_mean_size": 26.5}}}, {"quantity": "the binding energy of O 1s less Ga 2p's, less the same in crystalline β-Ga₂O₃, in eV", "methods_and_checks": ["Plane-wave PAW DFT in VASP 6.6.1, with the potentials In_d, Ga_d_GW, Zn, O and H, at 450 eV, in a periodic amorphous cell of about 72 metal atoms, made self-consistent at the one k-point (¼, ¼, ¼). Each run begins with a rough one in PBEsol, which in a charged cell gives a BRMIX warning, as it starts from neutral atoms. Every run is a single point at a structure that r²SCAN relaxed in our DFT code, in a cell that a learned potential had quenched. r²SCAN and LAK are meta-GGAs, and HSE06 is a screened hybrid. A shift is a core electron's binding energy, as XPS sees it, less its element's mean in the perfect cell. An initial-state shift has no hole, and is that of the depth of r²SCAN's 1s level, for the metals too. A shift with the hole comes from the cost in total energy of taking an electron from one atom's O 1s, In 3d, Ga 2p or Zn 2p shell and out of the cell, while the valence electrons relax, without spin, and the atoms and the other core electrons are held. That cost less the 1s level's depth is set against its mean over eight O, or two atoms of that metal, drawn at random from the perfect cell, and the difference is added to the initial-state shift. So a cell's drawn atoms of one element have the same mean shift in every method, and the methods' agreement on the metals is partly by construction. The crystals were relaxed in r²SCAN in VASP, and then run likewise. In, Ga and Zn count as bonded to O within 2.65, 2.35 and 2.5 Å, and to H within 2.45, 2.2 and 2.25, and H to O within 1.3. An initial-state shift can have the wrong sign beside a defect: in our first 450 or so defects, r²SCAN's hole added 0.4 to 1.0 eV at a hydroxyl, and took 0.3 to 1.0 eV from a metal with trapped electrons, 0.2 ± 0.1 from a hydride's metal and 0.1 ± 0.2 from an O beside a vacancy. Beside a charged defect that was alone, with no free carriers, the shifts would be roughly 0.2 eV higher for each positive charge and lower for each negative one, which can be 100% of them, and that isn't added. The few drawn atoms leave the zero of the shifts with a hole unsure by about 0.04 eV, or 8% of a shift of 0.5 eV. In five defects' cells, a cutoff of 600 eV or four k-points moved r²SCAN's shifts by at most 0.01 eV, or 2% of their mean size. Between gases, such shifts were within about 5% of those of PySCF with all electrons, though each metal had only two or three gases. No larger cell was tried, and no second code has repeated a film. Against hydroxyls' measured O 1s shifts in eight crystalline hydroxides and oxyhydroxides, r²SCAN's were 14% (0.16 eV) off on average, mostly too small, which passes our bar of 25%. LAK's and HSE06's were 12% off. In amorphous InGaZnO₄, ZnGa₂O₄ and ZnAl₂O₄, seven separations of O 1s from a metal's line, less the same in that metal's own oxide, were 92% (0.23 eV) off in r²SCAN, which misses that bar, though the sources themselves scatter by 0.1 to 0.3 eV. The shifts of metal–metal bonds in GaSe and InSe had the right sign and were 33% too small, but are too few for a test. No shift at a vacancy or a hydride was checked."], "members": [{"member": "cell 1", "r²SCAN": -0.17, "LAK": -0.16, "HSE06": -0.17}, {"member": "cell 2", "r²SCAN": -0.42, "LAK": -0.44, "HSE06": -0.45}, {"member": "cell 3", "r²SCAN": -0.17, "LAK": -0.17, "HSE06": -0.18}, {"member": "cell 4", "r²SCAN": -0.29, "LAK": -0.29, "HSE06": -0.32}, {"member": "cell 5", "r²SCAN": -0.14, "LAK": -0.11, "HSE06": -0.15}, {"member": "cell 6", "r²SCAN": -0.15, "LAK": -0.12, "HSE06": -0.14}], "agreement": {"margin": 0.05, "all methods": {"on_each_member's_sign": {"agree": 6, "disagree": 0}, "on_each_pair's_order": {"agree": 9, "disagree": 0, "too_close_to_tell": 6}}, "LAK against r²SCAN": {"on_each_member's_sign": {"agree": 6, "disagree": 0}, "on_each_pair's_order": {"agree": 9, "disagree": 0, "too_close_to_tell": 6}, "mean_difference": 0.00833, "mean_absolute_difference_as_percent_of_the_mean_size": 6.7, "mean_absolute_difference_in_changes_between_members_as_percent_of_their_mean_size": 19.2}, "HSE06 against r²SCAN": {"on_each_member's_sign": {"agree": 6, "disagree": 0}, "on_each_pair's_order": {"agree": 9, "disagree": 0, "too_close_to_tell": 6}, "mean_difference": -0.0117, "mean_absolute_difference_as_percent_of_the_mean_size": 6.7, "mean_absolute_difference_in_changes_between_members_as_percent_of_their_mean_size": 15.9}}}, {"quantity": "the binding energy of O 1s less Zn 2p's, less the same in crystalline ZnO, in eV", "methods_and_checks": ["Plane-wave PAW DFT in VASP 6.6.1, with the potentials In_d, Ga_d_GW, Zn, O and H, at 450 eV, in a periodic amorphous cell of about 72 metal atoms, made self-consistent at the one k-point (¼, ¼, ¼). Each run begins with a rough one in PBEsol, which in a charged cell gives a BRMIX warning, as it starts from neutral atoms. Every run is a single point at a structure that r²SCAN relaxed in our DFT code, in a cell that a learned potential had quenched. r²SCAN and LAK are meta-GGAs, and HSE06 is a screened hybrid. A shift is a core electron's binding energy, as XPS sees it, less its element's mean in the perfect cell. An initial-state shift has no hole, and is that of the depth of r²SCAN's 1s level, for the metals too. A shift with the hole comes from the cost in total energy of taking an electron from one atom's O 1s, In 3d, Ga 2p or Zn 2p shell and out of the cell, while the valence electrons relax, without spin, and the atoms and the other core electrons are held. That cost less the 1s level's depth is set against its mean over eight O, or two atoms of that metal, drawn at random from the perfect cell, and the difference is added to the initial-state shift. So a cell's drawn atoms of one element have the same mean shift in every method, and the methods' agreement on the metals is partly by construction. The crystals were relaxed in r²SCAN in VASP, and then run likewise. In, Ga and Zn count as bonded to O within 2.65, 2.35 and 2.5 Å, and to H within 2.45, 2.2 and 2.25, and H to O within 1.3. An initial-state shift can have the wrong sign beside a defect: in our first 450 or so defects, r²SCAN's hole added 0.4 to 1.0 eV at a hydroxyl, and took 0.3 to 1.0 eV from a metal with trapped electrons, 0.2 ± 0.1 from a hydride's metal and 0.1 ± 0.2 from an O beside a vacancy. Beside a charged defect that was alone, with no free carriers, the shifts would be roughly 0.2 eV higher for each positive charge and lower for each negative one, which can be 100% of them, and that isn't added. The few drawn atoms leave the zero of the shifts with a hole unsure by about 0.04 eV, or 8% of a shift of 0.5 eV. In five defects' cells, a cutoff of 600 eV or four k-points moved r²SCAN's shifts by at most 0.01 eV, or 2% of their mean size. Between gases, such shifts were within about 5% of those of PySCF with all electrons, though each metal had only two or three gases. No larger cell was tried, and no second code has repeated a film. Against hydroxyls' measured O 1s shifts in eight crystalline hydroxides and oxyhydroxides, r²SCAN's were 14% (0.16 eV) off on average, mostly too small, which passes our bar of 25%. LAK's and HSE06's were 12% off. In amorphous InGaZnO₄, ZnGa₂O₄ and ZnAl₂O₄, seven separations of O 1s from a metal's line, less the same in that metal's own oxide, were 92% (0.23 eV) off in r²SCAN, which misses that bar, though the sources themselves scatter by 0.1 to 0.3 eV. The shifts of metal–metal bonds in GaSe and InSe had the right sign and were 33% too small, but are too few for a test. No shift at a vacancy or a hydride was checked."], "members": [{"member": "cell 1", "r²SCAN": -0.37, "LAK": -0.39, "HSE06": -0.35}, {"member": "cell 2", "r²SCAN": -0.3, "LAK": -0.29, "HSE06": -0.29}, {"member": "cell 3", "r²SCAN": -0.15, "LAK": -0.13, "HSE06": -0.12}, {"member": "cell 4", "r²SCAN": -0.37, "LAK": -0.37, "HSE06": -0.37}, {"member": "cell 5", "r²SCAN": -0.27, "LAK": -0.28, "HSE06": -0.25}, {"member": "cell 6", "r²SCAN": -0.24, "LAK": -0.2, "HSE06": -0.19}], "agreement": {"margin": 0.05, "all methods": {"on_each_member's_sign": {"agree": 6, "disagree": 0}, "on_each_pair's_order": {"agree": 12, "disagree": 0, "too_close_to_tell": 3}}, "LAK against r²SCAN": {"on_each_member's_sign": {"agree": 6, "disagree": 0}, "on_each_pair's_order": {"agree": 12, "disagree": 0, "too_close_to_tell": 3}, "mean_difference": 0.00667, "mean_absolute_difference_as_percent_of_the_mean_size": 5.9, "mean_absolute_difference_in_changes_between_members_as_percent_of_their_mean_size": 26.3}, "HSE06 against r²SCAN": {"on_each_member's_sign": {"agree": 6, "disagree": 0}, "on_each_pair's_order": {"agree": 12, "disagree": 0, "too_close_to_tell": 3}, "mean_difference": 0.0217, "mean_absolute_difference_as_percent_of_the_mean_size": 7.6, "mean_absolute_difference_in_changes_between_members_as_percent_of_their_mean_size": 20.4}}}, {"quantity": "the Ga 2p shift of an atom drawn at random, with the hole, in eV", "methods_and_checks": ["Plane-wave PAW DFT in VASP 6.6.1, with the potentials In_d, Ga_d_GW, Zn, O and H, at 450 eV, in a periodic amorphous cell of about 72 metal atoms, made self-consistent at the one k-point (¼, ¼, ¼). Each run begins with a rough one in PBEsol, which in a charged cell gives a BRMIX warning, as it starts from neutral atoms. Every run is a single point at a structure that r²SCAN relaxed in our DFT code, in a cell that a learned potential had quenched. r²SCAN and LAK are meta-GGAs, and HSE06 is a screened hybrid. A shift is a core electron's binding energy, as XPS sees it, less its element's mean in the perfect cell. An initial-state shift has no hole, and is that of the depth of r²SCAN's 1s level, for the metals too. A shift with the hole comes from the cost in total energy of taking an electron from one atom's O 1s, In 3d, Ga 2p or Zn 2p shell and out of the cell, while the valence electrons relax, without spin, and the atoms and the other core electrons are held. That cost less the 1s level's depth is set against its mean over eight O, or two atoms of that metal, drawn at random from the perfect cell, and the difference is added to the initial-state shift. So a cell's drawn atoms of one element have the same mean shift in every method, and the methods' agreement on the metals is partly by construction. The crystals were relaxed in r²SCAN in VASP, and then run likewise. In, Ga and Zn count as bonded to O within 2.65, 2.35 and 2.5 Å, and to H within 2.45, 2.2 and 2.25, and H to O within 1.3. An initial-state shift can have the wrong sign beside a defect: in our first 450 or so defects, r²SCAN's hole added 0.4 to 1.0 eV at a hydroxyl, and took 0.3 to 1.0 eV from a metal with trapped electrons, 0.2 ± 0.1 from a hydride's metal and 0.1 ± 0.2 from an O beside a vacancy. Beside a charged defect that was alone, with no free carriers, the shifts would be roughly 0.2 eV higher for each positive charge and lower for each negative one, which can be 100% of them, and that isn't added. The few drawn atoms leave the zero of the shifts with a hole unsure by about 0.04 eV, or 8% of a shift of 0.5 eV. In five defects' cells, a cutoff of 600 eV or four k-points moved r²SCAN's shifts by at most 0.01 eV, or 2% of their mean size. Between gases, such shifts were within about 5% of those of PySCF with all electrons, though each metal had only two or three gases. No larger cell was tried, and no second code has repeated a film. Against hydroxyls' measured O 1s shifts in eight crystalline hydroxides and oxyhydroxides, r²SCAN's were 14% (0.16 eV) off on average, mostly too small, which passes our bar of 25%. LAK's and HSE06's were 12% off. In amorphous InGaZnO₄, ZnGa₂O₄ and ZnAl₂O₄, seven separations of O 1s from a metal's line, less the same in that metal's own oxide, were 92% (0.23 eV) off in r²SCAN, which misses that bar, though the sources themselves scatter by 0.1 to 0.3 eV. The shifts of metal–metal bonds in GaSe and InSe had the right sign and were 33% too small, but are too few for a test. No shift at a vacancy or a hydride was checked."], "members": [{"member": "cell 1, Ga 14 (4 O)", "r²SCAN": -0.09, "LAK": -0.1, "HSE06": -0.11}, {"member": "cell 1, Ga 22 (5 O)", "r²SCAN": -0.06, "LAK": -0.04, "HSE06": -0.04}, {"member": "cell 2, Ga 19 (4 O)", "r²SCAN": 0.24, "LAK": 0.22, "HSE06": 0.24}, {"member": "cell 2, Ga 20 (4 O)", "r²SCAN": -0.09, "LAK": -0.07, "HSE06": -0.09}, {"member": "cell 3, Ga 15 (4 O)", "r²SCAN": 0.15, "LAK": 0.15, "HSE06": 0.15}, {"member": "cell 3, Ga 18 (4 O)", "r²SCAN": -0.04, "LAK": -0.04, "HSE06": -0.04}, {"member": "cell 4, Ga 17 (4 O)", "r²SCAN": 0.45, "LAK": 0.47, "HSE06": 0.47}, {"member": "cell 4, Ga 22 (4 O)", "r²SCAN": -0.23, "LAK": -0.25, "HSE06": -0.25}, {"member": "cell 5, Ga 13 (4 O)", "r²SCAN": -0.31, "LAK": -0.33, "HSE06": -0.32}, {"member": "cell 5, Ga 17 (4 O)", "r²SCAN": 0.15, "LAK": 0.18, "HSE06": 0.16}, {"member": "cell 6, Ga 18 (4 O)", "r²SCAN": 0.17, "LAK": 0.18, "HSE06": 0.19}, {"member": "cell 6, Ga 20 (4 O)", "r²SCAN": -0.4, "LAK": -0.41, "HSE06": -0.42}], "agreement": {"margin": 0.05, "all methods": {"on_each_member's_sign": {"agree": 10, "disagree": 0, "too_close_to_tell": 2}, "on_each_pair's_order": {"agree": 55, "disagree": 0, "too_close_to_tell": 11}}, "LAK against r²SCAN": {"on_each_member's_sign": {"agree": 10, "disagree": 0, "too_close_to_tell": 2}, "on_each_pair's_order": {"agree": 55, "disagree": 0, "too_close_to_tell": 11}, "mean_difference": 0.00167, "mean_absolute_difference_as_percent_of_the_mean_size": 7.6, "mean_absolute_difference_in_changes_between_members_as_percent_of_their_mean_size": 7.4}, "HSE06 against r²SCAN": {"on_each_member's_sign": {"agree": 10, "disagree": 0, "too_close_to_tell": 2}, "on_each_pair's_order": {"agree": 56, "disagree": 0, "too_close_to_tell": 10}, "mean_difference": 0.0, "mean_absolute_difference_as_percent_of_the_mean_size": 5.9, "mean_absolute_difference_in_changes_between_members_as_percent_of_their_mean_size": 6.2}}}, {"quantity": "the In 3d shift of an atom drawn at random, with the hole, in eV", "methods_and_checks": ["Plane-wave PAW DFT in VASP 6.6.1, with the potentials In_d, Ga_d_GW, Zn, O and H, at 450 eV, in a periodic amorphous cell of about 72 metal atoms, made self-consistent at the one k-point (¼, ¼, ¼). Each run begins with a rough one in PBEsol, which in a charged cell gives a BRMIX warning, as it starts from neutral atoms. Every run is a single point at a structure that r²SCAN relaxed in our DFT code, in a cell that a learned potential had quenched. r²SCAN and LAK are meta-GGAs, and HSE06 is a screened hybrid. A shift is a core electron's binding energy, as XPS sees it, less its element's mean in the perfect cell. An initial-state shift has no hole, and is that of the depth of r²SCAN's 1s level, for the metals too. A shift with the hole comes from the cost in total energy of taking an electron from one atom's O 1s, In 3d, Ga 2p or Zn 2p shell and out of the cell, while the valence electrons relax, without spin, and the atoms and the other core electrons are held. That cost less the 1s level's depth is set against its mean over eight O, or two atoms of that metal, drawn at random from the perfect cell, and the difference is added to the initial-state shift. So a cell's drawn atoms of one element have the same mean shift in every method, and the methods' agreement on the metals is partly by construction. The crystals were relaxed in r²SCAN in VASP, and then run likewise. In, Ga and Zn count as bonded to O within 2.65, 2.35 and 2.5 Å, and to H within 2.45, 2.2 and 2.25, and H to O within 1.3. An initial-state shift can have the wrong sign beside a defect: in our first 450 or so defects, r²SCAN's hole added 0.4 to 1.0 eV at a hydroxyl, and took 0.3 to 1.0 eV from a metal with trapped electrons, 0.2 ± 0.1 from a hydride's metal and 0.1 ± 0.2 from an O beside a vacancy. Beside a charged defect that was alone, with no free carriers, the shifts would be roughly 0.2 eV higher for each positive charge and lower for each negative one, which can be 100% of them, and that isn't added. The few drawn atoms leave the zero of the shifts with a hole unsure by about 0.04 eV, or 8% of a shift of 0.5 eV. In five defects' cells, a cutoff of 600 eV or four k-points moved r²SCAN's shifts by at most 0.01 eV, or 2% of their mean size. Between gases, such shifts were within about 5% of those of PySCF with all electrons, though each metal had only two or three gases. No larger cell was tried, and no second code has repeated a film. Against hydroxyls' measured O 1s shifts in eight crystalline hydroxides and oxyhydroxides, r²SCAN's were 14% (0.16 eV) off on average, mostly too small, which passes our bar of 25%. LAK's and HSE06's were 12% off. In amorphous InGaZnO₄, ZnGa₂O₄ and ZnAl₂O₄, seven separations of O 1s from a metal's line, less the same in that metal's own oxide, were 92% (0.23 eV) off in r²SCAN, which misses that bar, though the sources themselves scatter by 0.1 to 0.3 eV. The shifts of metal–metal bonds in GaSe and InSe had the right sign and were 33% too small, but are too few for a test. No shift at a vacancy or a hydride was checked."], "members": [{"member": "cell 1, In 1 (5 O)", "r²SCAN": -0.31, "LAK": -0.34, "HSE06": -0.32}, {"member": "cell 1, In 4 (5 O)", "r²SCAN": 0.35, "LAK": 0.39, "HSE06": 0.36}, {"member": "cell 2, In 1 (5 O)", "r²SCAN": -0.21, "LAK": -0.22, "HSE06": -0.23}, {"member": "cell 2, In 7 (5 O)", "r²SCAN": 0.1, "LAK": 0.1, "HSE06": 0.12}, {"member": "cell 3, In 10 (5 O)", "r²SCAN": -0.22, "LAK": -0.24, "HSE06": -0.23}, {"member": "cell 3, In 3 (5 O)", "r²SCAN": 0.29, "LAK": 0.31, "HSE06": 0.3}, {"member": "cell 4, In 2 (6 O)", "r²SCAN": -0.05, "LAK": -0.06, "HSE06": -0.05}, {"member": "cell 4, In 4 (6 O)", "r²SCAN": -0.01, "LAK": 0.0, "HSE06": -0.02}, {"member": "cell 5, In 5 (5 O)", "r²SCAN": -0.05, "LAK": -0.05, "HSE06": -0.04}, {"member": "cell 5, In 6 (5 O)", "r²SCAN": -0.14, "LAK": -0.15, "HSE06": -0.15}, {"member": "cell 6, In 2 (6 O)", "r²SCAN": -0.2, "LAK": -0.2, "HSE06": -0.21}, {"member": "cell 6, In 6 (5 O)", "r²SCAN": -0.08, "LAK": -0.08, "HSE06": -0.07}], "agreement": {"margin": 0.05, "all methods": {"on_each_member's_sign": {"agree": 9, "disagree": 0, "too_close_to_tell": 3}, "on_each_pair's_order": {"agree": 56, "disagree": 0, "too_close_to_tell": 10}}, "LAK against r²SCAN": {"on_each_member's_sign": {"agree": 9, "disagree": 0, "too_close_to_tell": 3}, "on_each_pair's_order": {"agree": 57, "disagree": 0, "too_close_to_tell": 9}, "mean_difference": -0.000833, "mean_absolute_difference_as_percent_of_the_mean_size": 7.5, "mean_absolute_difference_in_changes_between_members_as_percent_of_their_mean_size": 8.8}, "HSE06 against r²SCAN": {"on_each_member's_sign": {"agree": 9, "disagree": 0, "too_close_to_tell": 3}, "on_each_pair's_order": {"agree": 57, "disagree": 0, "too_close_to_tell": 9}, "mean_difference": -0.000833, "mean_absolute_difference_as_percent_of_the_mean_size": 6.5, "mean_absolute_difference_in_changes_between_members_as_percent_of_their_mean_size": 6.1}}}, {"quantity": "the O 1s shift of an atom drawn at random, with the hole, in eV", "methods_and_checks": ["Plane-wave PAW DFT in VASP 6.6.1, with the potentials In_d, Ga_d_GW, Zn, O and H, at 450 eV, in a periodic amorphous cell of about 72 metal atoms, made self-consistent at the one k-point (¼, ¼, ¼). Each run begins with a rough one in PBEsol, which in a charged cell gives a BRMIX warning, as it starts from neutral atoms. Every run is a single point at a structure that r²SCAN relaxed in our DFT code, in a cell that a learned potential had quenched. r²SCAN and LAK are meta-GGAs, and HSE06 is a screened hybrid. A shift is a core electron's binding energy, as XPS sees it, less its element's mean in the perfect cell. An initial-state shift has no hole, and is that of the depth of r²SCAN's 1s level, for the metals too. A shift with the hole comes from the cost in total energy of taking an electron from one atom's O 1s, In 3d, Ga 2p or Zn 2p shell and out of the cell, while the valence electrons relax, without spin, and the atoms and the other core electrons are held. That cost less the 1s level's depth is set against its mean over eight O, or two atoms of that metal, drawn at random from the perfect cell, and the difference is added to the initial-state shift. So a cell's drawn atoms of one element have the same mean shift in every method, and the methods' agreement on the metals is partly by construction. The crystals were relaxed in r²SCAN in VASP, and then run likewise. In, Ga and Zn count as bonded to O within 2.65, 2.35 and 2.5 Å, and to H within 2.45, 2.2 and 2.25, and H to O within 1.3. An initial-state shift can have the wrong sign beside a defect: in our first 450 or so defects, r²SCAN's hole added 0.4 to 1.0 eV at a hydroxyl, and took 0.3 to 1.0 eV from a metal with trapped electrons, 0.2 ± 0.1 from a hydride's metal and 0.1 ± 0.2 from an O beside a vacancy. Beside a charged defect that was alone, with no free carriers, the shifts would be roughly 0.2 eV higher for each positive charge and lower for each negative one, which can be 100% of them, and that isn't added. The few drawn atoms leave the zero of the shifts with a hole unsure by about 0.04 eV, or 8% of a shift of 0.5 eV. In five defects' cells, a cutoff of 600 eV or four k-points moved r²SCAN's shifts by at most 0.01 eV, or 2% of their mean size. Between gases, such shifts were within about 5% of those of PySCF with all electrons, though each metal had only two or three gases. No larger cell was tried, and no second code has repeated a film. Against hydroxyls' measured O 1s shifts in eight crystalline hydroxides and oxyhydroxides, r²SCAN's were 14% (0.16 eV) off on average, mostly too small, which passes our bar of 25%. LAK's and HSE06's were 12% off. In amorphous InGaZnO₄, ZnGa₂O₄ and ZnAl₂O₄, seven separations of O 1s from a metal's line, less the same in that metal's own oxide, were 92% (0.23 eV) off in r²SCAN, which misses that bar, though the sources themselves scatter by 0.1 to 0.3 eV. The shifts of metal–metal bonds in GaSe and InSe had the right sign and were 33% too small, but are too few for a test. No shift at a vacancy or a hydride was checked."], "members": [{"member": "cell 1, O 107 (GaZn3)", "r²SCAN": 0.12, "LAK": 0.11, "HSE06": 0.11}, {"member": "cell 1, O 128 (InGaZn)", "r²SCAN": 0.04, "LAK": 0.07, "HSE06": 0.05}, {"member": "cell 1, O 149 (InZn3)", "r²SCAN": -0.29, "LAK": -0.33, "HSE06": -0.31}, {"member": "cell 1, O 155 (InZn2)", "r²SCAN": -0.64, "LAK": -0.66, "HSE06": -0.67}, {"member": "cell 1, O 80 (InGaZn)", "r²SCAN": -0.27, "LAK": -0.25, "HSE06": -0.25}, {"member": "cell 1, O 81 (GaZn2)", "r²SCAN": -0.18, "LAK": -0.17, "HSE06": -0.19}, {"member": "cell 1, O 85 (GaZn2)", "r²SCAN": -0.31, "LAK": -0.33, "HSE06": -0.31}, {"member": "cell 1, O 95 (In2Zn2)", "r²SCAN": 0.28, "LAK": 0.3, "HSE06": 0.31}, {"member": "cell 2, O 114 (GaZn2)", "r²SCAN": -0.05, "LAK": -0.06, "HSE06": -0.06}, {"member": "cell 2, O 117 (InZn3)", "r²SCAN": 0.25, "LAK": 0.26, "HSE06": 0.26}, {"member": "cell 2, O 129 (GaZn2)", "r²SCAN": 0.32, "LAK": 0.34, "HSE06": 0.33}, {"member": "cell 2, O 142 (In2Zn2)", "r²SCAN": -0.62, "LAK": -0.65, "HSE06": -0.63}, {"member": "cell 2, O 145 (InGa2Zn)", "r²SCAN": 0.82, "LAK": 0.85, "HSE06": 0.86}, {"member": "cell 2, O 150 (InZn3)", "r²SCAN": -0.05, "LAK": -0.08, "HSE06": -0.07}, {"member": "cell 2, O 73 (InGaZn)", "r²SCAN": -0.03, "LAK": 0.0, "HSE06": -0.01}, {"member": "cell 2, O 90 (Zn4)", "r²SCAN": 0.06, "LAK": 0.03, "HSE06": 0.03}, {"member": "cell 3, O 115 (Ga2Zn)", "r²SCAN": 0.23, "LAK": 0.25, "HSE06": 0.24}, {"member": "cell 3, O 117 (InGaZn)", "r²SCAN": -0.21, "LAK": -0.19, "HSE06": -0.23}, {"member": "cell 3, O 125 (GaZn3)", "r²SCAN": 0.2, "LAK": 0.18, "HSE06": 0.21}, {"member": "cell 3, O 129 (Ga2Zn)", "r²SCAN": 0.78, "LAK": 0.8, "HSE06": 0.81}, {"member": "cell 3, O 140 (Zn4)", "r²SCAN": -0.48, "LAK": -0.5, "HSE06": -0.52}, {"member": "cell 3, O 143 (InGaZn2)", "r²SCAN": 0.09, "LAK": 0.09, "HSE06": 0.1}, {"member": "cell 3, O 78 (InGa2Zn)", "r²SCAN": 0.18, "LAK": 0.18, "HSE06": 0.21}, {"member": "cell 3, O 89 (GaZn3)", "r²SCAN": -0.37, "LAK": -0.41, "HSE06": -0.42}, {"member": "cell 4, O 105 (Zn4)", "r²SCAN": -0.34, "LAK": -0.37, "HSE06": -0.38}, {"member": "cell 4, O 117 (Zn4)", "r²SCAN": -0.13, "LAK": -0.16, "HSE06": -0.14}, {"member": "cell 4, O 124 (GaZn2)", "r²SCAN": -0.21, "LAK": -0.21, "HSE06": -0.22}, {"member": "cell 4, O 127 (In2Zn)", "r²SCAN": -0.28, "LAK": -0.27, "HSE06": -0.26}, {"member": "cell 4, O 140 (GaZn2)", "r²SCAN": -0.13, "LAK": -0.12, "HSE06": -0.15}, {"member": "cell 4, O 141 (In3Zn)", "r²SCAN": -0.2, "LAK": -0.17, "HSE06": -0.17}, {"member": "cell 4, O 147 (GaZn3)", "r²SCAN": 0.59, "LAK": 0.58, "HSE06": 0.61}, {"member": "cell 4, O 150 (InZn3)", "r²SCAN": 0.01, "LAK": 0.02, "HSE06": 0.01}, {"member": "cell 5, O 101 (GaZn2)", "r²SCAN": 0.14, "LAK": 0.15, "HSE06": 0.14}, {"member": "cell 5, O 118 (GaZn2)", "r²SCAN": -0.35, "LAK": -0.35, "HSE06": -0.37}, {"member": "cell 5, O 127 (InGaZn2)", "r²SCAN": -0.09, "LAK": -0.11, "HSE06": -0.06}, {"member": "cell 5, O 132 (InGaZn)", "r²SCAN": -0.41, "LAK": -0.41, "HSE06": -0.41}, {"member": "cell 5, O 147 (InZn2)", "r²SCAN": -0.22, "LAK": -0.22, "HSE06": -0.21}, {"member": "cell 5, O 148 (GaZn2)", "r²SCAN": -0.17, "LAK": -0.17, "HSE06": -0.2}, {"member": "cell 5, O 72 (GaZn2)", "r²SCAN": -0.16, "LAK": -0.16, "HSE06": -0.18}, {"member": "cell 5, O 82 (In2Zn2)", "r²SCAN": -0.28, "LAK": -0.29, "HSE06": -0.27}, {"member": "cell 6, O 101 (InGaZn2)", "r²SCAN": 0.33, "LAK": 0.33, "HSE06": 0.36}, {"member": "cell 6, O 119 (InGaZn2)", "r²SCAN": 0.37, "LAK": 0.37, "HSE06": 0.38}, {"member": "cell 6, O 120 (Ga2Zn)", "r²SCAN": 0.39, "LAK": 0.41, "HSE06": 0.4}, {"member": "cell 6, O 124 (Zn3)", "r²SCAN": -0.6, "LAK": -0.64, "HSE06": -0.64}, {"member": "cell 6, O 143 (InGa2Zn)", "r²SCAN": -0.14, "LAK": -0.14, "HSE06": -0.14}, {"member": "cell 6, O 153 (InGaZn)", "r²SCAN": 0.4, "LAK": 0.42, "HSE06": 0.42}, {"member": "cell 6, O 92 (GaZn2)", "r²SCAN": 0.13, "LAK": 0.16, "HSE06": 0.1}, {"member": "cell 6, O 94 (Ga2Zn2)", "r²SCAN": 0.08, "LAK": 0.05, "HSE06": 0.08}], "agreement": {"margin": 0.05, "all methods": {"on_each_member's_sign": {"agree": 41, "disagree": 0, "too_close_to_tell": 7}, "on_each_pair's_order": {"agree": 1002, "disagree": 0, "too_close_to_tell": 126}}, "LAK against r²SCAN": {"on_each_member's_sign": {"agree": 41, "disagree": 0, "too_close_to_tell": 7}, "on_each_pair's_order": {"agree": 1014, "disagree": 0, "too_close_to_tell": 114}, "mean_difference": -0.00146, "mean_absolute_difference_as_percent_of_the_mean_size": 6.2, "mean_absolute_difference_in_changes_between_members_as_percent_of_their_mean_size": 6.4}, "HSE06 against r²SCAN": {"on_each_member's_sign": {"agree": 42, "disagree": 0, "too_close_to_tell": 6}, "on_each_pair's_order": {"agree": 1013, "disagree": 0, "too_close_to_tell": 115}, "mean_difference": -0.00104, "mean_absolute_difference_as_percent_of_the_mean_size": 6.8, "mean_absolute_difference_in_changes_between_members_as_percent_of_their_mean_size": 6.8}}}, {"quantity": "the Zn 2p shift of an atom drawn at random, with the hole, in eV", "methods_and_checks": ["Plane-wave PAW DFT in VASP 6.6.1, with the potentials In_d, Ga_d_GW, Zn, O and H, at 450 eV, in a periodic amorphous cell of about 72 metal atoms, made self-consistent at the one k-point (¼, ¼, ¼). Each run begins with a rough one in PBEsol, which in a charged cell gives a BRMIX warning, as it starts from neutral atoms. Every run is a single point at a structure that r²SCAN relaxed in our DFT code, in a cell that a learned potential had quenched. r²SCAN and LAK are meta-GGAs, and HSE06 is a screened hybrid. A shift is a core electron's binding energy, as XPS sees it, less its element's mean in the perfect cell. An initial-state shift has no hole, and is that of the depth of r²SCAN's 1s level, for the metals too. A shift with the hole comes from the cost in total energy of taking an electron from one atom's O 1s, In 3d, Ga 2p or Zn 2p shell and out of the cell, while the valence electrons relax, without spin, and the atoms and the other core electrons are held. That cost less the 1s level's depth is set against its mean over eight O, or two atoms of that metal, drawn at random from the perfect cell, and the difference is added to the initial-state shift. So a cell's drawn atoms of one element have the same mean shift in every method, and the methods' agreement on the metals is partly by construction. The crystals were relaxed in r²SCAN in VASP, and then run likewise. In, Ga and Zn count as bonded to O within 2.65, 2.35 and 2.5 Å, and to H within 2.45, 2.2 and 2.25, and H to O within 1.3. An initial-state shift can have the wrong sign beside a defect: in our first 450 or so defects, r²SCAN's hole added 0.4 to 1.0 eV at a hydroxyl, and took 0.3 to 1.0 eV from a metal with trapped electrons, 0.2 ± 0.1 from a hydride's metal and 0.1 ± 0.2 from an O beside a vacancy. Beside a charged defect that was alone, with no free carriers, the shifts would be roughly 0.2 eV higher for each positive charge and lower for each negative one, which can be 100% of them, and that isn't added. The few drawn atoms leave the zero of the shifts with a hole unsure by about 0.04 eV, or 8% of a shift of 0.5 eV. In five defects' cells, a cutoff of 600 eV or four k-points moved r²SCAN's shifts by at most 0.01 eV, or 2% of their mean size. Between gases, such shifts were within about 5% of those of PySCF with all electrons, though each metal had only two or three gases. No larger cell was tried, and no second code has repeated a film. Against hydroxyls' measured O 1s shifts in eight crystalline hydroxides and oxyhydroxides, r²SCAN's were 14% (0.16 eV) off on average, mostly too small, which passes our bar of 25%. LAK's and HSE06's were 12% off. In amorphous InGaZnO₄, ZnGa₂O₄ and ZnAl₂O₄, seven separations of O 1s from a metal's line, less the same in that metal's own oxide, were 92% (0.23 eV) off in r²SCAN, which misses that bar, though the sources themselves scatter by 0.1 to 0.3 eV. The shifts of metal–metal bonds in GaSe and InSe had the right sign and were 33% too small, but are too few for a test. No shift at a vacancy or a hydride was checked."], "members": [{"member": "cell 1, Zn 24 (4 O)", "r²SCAN": -0.2, "LAK": -0.23, "HSE06": -0.2}, {"member": "cell 1, Zn 38 (5 O)", "r²SCAN": 0.07, "LAK": 0.09, "HSE06": 0.07}, {"member": "cell 2, Zn 57 (4 O)", "r²SCAN": -0.16, "LAK": -0.18, "HSE06": -0.17}, {"member": "cell 2, Zn 62 (4 O)", "r²SCAN": 0.19, "LAK": 0.2, "HSE06": 0.2}, {"member": "cell 3, Zn 29 (4 O)", "r²SCAN": -0.03, "LAK": -0.03, "HSE06": -0.04}, {"member": "cell 3, Zn 59 (4 O)", "r²SCAN": -0.06, "LAK": -0.07, "HSE06": -0.05}, {"member": "cell 4, Zn 36 (4 O)", "r²SCAN": 0.03, "LAK": -0.01, "HSE06": 0.04}, {"member": "cell 4, Zn 38 (5 O)", "r²SCAN": 0.43, "LAK": 0.47, "HSE06": 0.42}, {"member": "cell 5, Zn 57 (4 O)", "r²SCAN": 0.29, "LAK": 0.32, "HSE06": 0.29}, {"member": "cell 5, Zn 70 (4 O)", "r²SCAN": -0.08, "LAK": -0.11, "HSE06": -0.07}, {"member": "cell 6, Zn 51 (5 O)", "r²SCAN": -0.55, "LAK": -0.54, "HSE06": -0.58}, {"member": "cell 6, Zn 56 (4 O)", "r²SCAN": 0.11, "LAK": 0.11, "HSE06": 0.14}], "agreement": {"margin": 0.05, "all methods": {"on_each_member's_sign": {"agree": 9, "disagree": 0, "too_close_to_tell": 3}, "on_each_pair's_order": {"agree": 59, "disagree": 0, "too_close_to_tell": 7}}, "LAK against r²SCAN": {"on_each_member's_sign": {"agree": 10, "disagree": 0, "too_close_to_tell": 2}, "on_each_pair's_order": {"agree": 59, "disagree": 0, "too_close_to_tell": 7}, "mean_difference": -0.00167, "mean_absolute_difference_as_percent_of_the_mean_size": 10.9, "mean_absolute_difference_in_changes_between_members_as_percent_of_their_mean_size": 10.4}, "HSE06 against r²SCAN": {"on_each_member's_sign": {"agree": 9, "disagree": 0, "too_close_to_tell": 3}, "on_each_pair's_order": {"agree": 60, "disagree": 0, "too_close_to_tell": 6}, "mean_difference": 0.000833, "mean_absolute_difference_as_percent_of_the_mean_size": 5.9, "mean_absolute_difference_in_changes_between_members_as_percent_of_their_mean_size": 5.8}}}]}